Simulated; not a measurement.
{"formula": "AuInGeSe3", "space_group": "Cmcm", "property": "Bader charges", "method": {"name": "r²SCAN, with Bader's analysis of the density", "program": "our DFT code", "known_error": "In our tests on over 100 crystals, our DFT code's and VASP's mean charges of an element differed by 0.01 e in the median, and by about 0.3 e at most, in perchlorates, where our DFT code's match a calculation with all the electrons."}, "notes": ["Sites are numbered by element in the order of the structure's list, and are given only where an element's atoms differ by 0.05 e or more.", "A Bader charge is not an oxidation state: in a salt it's usually smaller, and in an alloy it also counts how the atoms share the space.", "Our own script averages the atoms' charges, and gives any maximum of the density on a bond between two like atoms of a non-metal or metalloid to those atoms.", "The values leave out spin–orbit coupling."], "structure": {"cell": {"a": 3.937, "b": 13.901, "c": 10.596}, "sites": [["Au", "4c", 0, 0.3313, 0.25], ["In", "4a", 0, 0, 0], ["Ge", "4c", 0, 0.6867, 0.25], ["Se", "4c", 0, 0.0598, 0.25], ["Se", "8f", 0, 0.3641, 0.0218]], "relaxed_in": "r²SCAN", "starting_structure": "a calculated one from the Open Quantum Materials Database"}, "values": {"mean_charges_e": {"Au": -0.06, "In": 1.24, "Ge": 0.76, "Se": -0.65}, "charges_of_unlike_sites_e": {"Se1": -0.73, "Se2": -0.6}, "mean_basin_volumes_Å3": {"Au": 25.7, "In": 16.8, "Ge": 18.4, "Se": 28.0}}, "ground_state": {"method": "r²SCAN", "program": "our DFT code", "energy_above_hull_meV_per_atom": 101, "magnetic_order": "none"}, "notes_on_the_results": {"notes": ["The remaining notes are on the crystal's structure and ground state.", "At its size, the gap in r²SCAN is typically 20 to 40% too narrow, by our tests, and can be under half the real one."]}, "run_times": {"this_property": ["Our DFT code, r²SCAN single point with Bader charges (12 atoms, 144 k-points): 33 s on 4 vCPUs (AMD EPYC)."]}}